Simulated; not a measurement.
{"formula": "Sr5In2Sn", "space_group": "I4/mcm", "property": "Bader charges", "method": {"name": "r²SCAN, with Bader's analysis of the density", "program": "our DFT code", "known_error": "In our tests on over 100 crystals, our DFT code's and VASP's mean charges of an element differed by 0.01 e in the median, and by about 0.3 e at most, in perchlorates, where our DFT code's match a calculation with all the electrons."}, "notes": ["A Bader charge is not an oxidation state: in a salt it's usually smaller, and in an alloy it also counts how the atoms share the space.", "Our own script averages the atoms' charges, and gives any maximum of the density on a bond between two like atoms of a non-metal or metalloid to those atoms.", "Electrons between the atoms, as in an electride, count as an atom's unless the density has a maximum there.", "The values leave out spin–orbit coupling."], "caution": "The crystal's structure or ground state is in some doubt; see the notes after the results.", "values": {"mean_charges_e": {"Sr": 1.26, "In": -1.81, "Sn": -2.66}, "mean_basin_volumes_Å3": {"Sr": 25.6, "In": 53.3, "Sn": 75.9}}, "structure": {"cell": {"a": 8.726, "c": 16.307}, "sites": [["Sr", "4c", 0, 0, 0], ["Sr", "16l", 0.1785, 0.6785, 0.1442], ["In", "8h", 0.386, 0.886, 0], ["Sn", "4a", 0, 0, 0.25]], "relaxed_in": "r²SCAN", "starting_structure": "a calculated one from the Alexandria database"}, "ground_state": {"method": "r²SCAN", "program": "our DFT code", "energy_above_hull_meV_per_atom": 37, "magnetic_order": "ferromagnetic", "kind_of_order_is_decided_in_this_method": false}, "notes_on_the_results": {"notes": ["The remaining notes are on the crystal's structure and ground state.", "The magnetic order is undecided, since a rougher run with opposed spins, which are slight within the atomic spheres, ended near or below parallel spins and wasn't followed up. DFT often gives a metal weak moments that the real one lacks, so this one's may not be real."]}, "run_times": {"this_property": ["Our DFT code, r²SCAN single point with Bader charges (16 atoms, 147 k-points, spin-polarised): 46 s on 16 vCPUs (AMD EPYC)."]}}